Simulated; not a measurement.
{"formula": "AgAl3", "space_group": "R-3m", "property": "optical response and colour of a metal", "method": {"name": "r²SCAN", "program": "dft", "known_error": "In our tests on 21 metals, its reflectance near 633 nm missed the measured one by 4 percentage points in the median, but by 19 to 28 in copper, TiN and AuAl₂, and in an earlier test by 38 in VN."}, "notes": ["The spectrum is that of independent particles, without local fields or spin–orbit coupling. The free electrons' damping isn't calculated, but taken as 0.1 eV. The transitions between bands are smeared by 0.1 eV, and their lifetimes, which would smooth peaks and dips, are left out.", "A reflectance is a flat surface's at normal incidence, and the colour is that of its mirror reflection in daylight. They and ε are means over polarisations. The film is free-standing and has that mean ε, and the sunlight is AM1.5G. The sphere is far smaller than the wavelength, and a value for a range is a mean over photon energy. The dip is the lowest clear local minimum from 390 to 750 nm, and its place is only rough.", "r²SCAN puts the filled d bands of Ag too high, so any transitions from them begin too low, in a true metal by some tenths of an eV.", "The lowest plasmon is taken as the first energy at which ε₁ rises through zero with an ε₂ under 2, or under 5 if that zero is sharp. The strongest peak of energy loss can lie far higher. Over 8 eV ε₁ often grazes zero, so the plasmon can be many eV wide, and another zero could have counted. Its energy hasn't been tested against measurement."], "structure": {"cell": {"a": 2.884, "c": 27.134}, "sites": [["Ag", "3a", 0, 0, 0], ["Al", "3b", 0, 0, 0.5], ["Al", "6c", 0, 0, 0.2498]], "relaxed_in": "r²SCAN", "starting_structure": "a calculated one from the Alexandria database"}, "values": {"unscreened_plasma_energy_of_free_electrons_eV": 9.39, "least_unscreened_plasma_energy_over_polarisations_eV": 9.27, "polarisation_of_plasmon_and_onset": "none, as they are those of the mean ε", "lowest_plasmon_eV": 14.79, "interband_onset_eV": null, "reflectance_percent": {"450 nm": 84, "550 nm": 78, "633 nm": 81, "650 nm": 82}, "permittivity_at_633_nm": {"ε1": -32, "ε2": 26}, "dip_in_reflectance": {"wavelength_nm": 550, "reflectance_percent": 78}, "interband_ε2": {"0.5 eV": 95, "0.75 eV": 70, "1 eV": 47, "1.25 eV": 41, "1.5 eV": 40, "2 eV": 24, "3 eV": 11, "5 eV": 2.1}, "plasmonic_quality_−ε1/ε2_at_633_nm": 1.2, "colour_CIELAB": {"L*": 91, "a*": 2, "b*": -3, "C*": 4}, "sunlight_absorbed_by_an_opaque_piece_percent": 16, "daylight_through_a_10_nm_film_percent": 11, "width_of_hyperbolic_range_eV": 0.0, "absorption_of_a_small_sphere_in_water_um2_per_um3": {"400 to 700 nm": 5.6, "700 to 1350 nm": 1.6}, "mean_interband_ε2_from_800_to_2500_nm": 56}, "ground_state": {"method": "r²SCAN", "program": "dft", "energy_above_hull_meV_per_atom": 16, "magnetic_order": "none"}, "notes_on_the_results": {"notes": ["The free electrons' plasma energy is 9.39 eV (9.3 across c and 9.6 along c). With the transitions between bands, the lowest plasmon lies at 14.79 eV, where the mean ε₁ rises through zero and ε₂, with the free electrons' part, is 0.53.", "The mean ε₂ of the transitions between bands is already over 1 at 0.3 eV, the lowest energy that is looked at, so no onset is given. A clear window, in which it stays under 1 just above the plasmon, is looked for only where the plasmon lies under 5 eV.", "At 633 nm, depending on the polarisation, it reflects 84% across c and 76% along c, a contrast of 8 points.", "The absorption of a small sphere of it in water has no strong, clear peak between 0.5 and 5 eV, but rises to 74 μm² per μm³ by 5 eV. The sphere's plasmon needs ε₁ near −3.5 and a small ε₂.", "The remaining notes are on the crystal's structure and ground state.", "Another structure of this formula, one from Alexandria in space group Pmmn, lies 10 meV per atom below the crystal."]}, "run_times": {"this_property": ["r²SCAN single point with independent-particle optics (4 atoms, 1,024 k-points, 37 bands, k·p interpolation between the k-points): 43 s on 4 vCPUs (Intel Xeon)."]}}